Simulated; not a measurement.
{"formula": "SnF2", "space_group": "C2/m", "property": "Mössbauer parameters", "of": {"nucleus": "119Sn"}, "method": {"name": "r²SCAN+rVV10", "program": "dft", "known_error": "In our tests its isomer shifts missed 27 measured ones by 0.12 mm/s on average, and its splittings were typically a quarter off, and too large for tin(II)."}, "notes": ["The parameters are for atoms at rest. Velocities are for the γ ray of 23.87 keV. The splitting has the sign of eQVzz, for the excited level's tabulated quadrupole moment Q of −132 mb (Stone, IAEA, INDC(NDS)-0833, 2021).", "The isomer shift is against CaSnO₃ or SnO₂, from the density at the nucleus by a straight line that is fitted to the measured shifts of 27 sites. How well it ranks similar crystals hasn't been tested.", "Spin–orbit coupling is left out, which can move the gradients at and beside Sn. In our tests it moved some heavy elements' by next to nothing, and Bi's in Bi₂Se₃ by over half.", "The remaining notes are on the crystal's structure and ground state.", "The gap of a halide in r²SCAN+rVV10 is typically 25 to 35% too narrow, by our tests."], "structure": {"cell": {"a": 8.864, "b": 4.357, "c": 6.624, "beta": 125.96}, "sites": [["Sn", "4i", 0.2456, 0, 0.2676], ["F", "4i", 0.0256, 0, 0.8314], ["F", "4i", 0.2931, 0, 0.6497]], "relaxed_in": "r²SCAN+rVV10", "starting_structure": "a calculated one from the Alexandria database"}, "values": {"sites": {"Sn": {"isomer_shift_mm_per_s": 3.66, "quadrupole_splitting_mm_per_s": 1.84, "Vzz_1e21_V_per_m2": -22.1, "asymmetry": 0.13, "Vzz_axis": "towards a neighbouring F"}}}, "ground_state": {"method": "r²SCAN+rVV10", "program": "dft", "energy_above_hull_meV_per_atom": 46, "magnetic_order": "none"}, "notes_on_the_results": {"notes": ["By Löwdin's projections, Sn's valence shell holds 1.77 s and 1.12 p electrons, of which the p orbital along the axis of Vzz holds 0.50 electrons, and the two across it 0.31 each on average. These counts move charge from anions to cations, so they compare only between sites with like neighbours, and to about 0.03 electron. In our tests an imbalance of under 0.2 electron followed the gradient poorly. In a few test crystals an s electron was worth about +3.6 mm/s of shift, and a p electron −0.4.", "The remaining notes are on the crystal's structure and ground state.", "The crystal lies 46 meV per atom above another structure of this formula, one from our own calculations in space group Pbcn.", "Another structure of this formula, a measured one (COD 1523455) in space group C2/c, lies 40 meV per atom below the crystal."]}, "run_times": {"this_property": ["r²SCAN+rVV10 single point with electric field gradients (6 atoms, 405 k-points): 11 s on 4 vCPUs (AMD EPYC).", "r²SCAN+rVV10 single point (6 atoms, 405 k-points): 15 s on 4 vCPUs (AMD EPYC).", "Together these used 1.7 vCPU-minutes."]}}